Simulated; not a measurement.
{"formula": "TlCu4Se3", "space_group": "P4/mmm", "property": "surface energy and work function", "of": {"face": "(0 0 1)", "termination": "half a plane of Tl, with Se at 2.04 Å beneath it as cut"}, "method": {"name": "r²SCAN on a slab", "program": "dft", "known_error": "In our r²SCAN tests, work functions were 0.2 eV too low on average and up to 0.7 (37 faces of 16 crystals), and five elements' mean surface energies within 21% of measurement; compounds' are untested."}, "notes": ["The surface stress is rough: in our test on one face of a metal, it went from 0.8 to 1.9 N/m with the mesh and the thickness.", "The cut leaves half of one plane on each side, and a face that ends in a whole plane can have very different values.", "The cut breaks 26.2 Tl–Se (3.43 Å) bonds per nm², for the two new faces together.", "The slab is bare and stoichiometric. A learned potential (PET-OMat) chose its cut and starting positions, from which r²SCAN relaxed it. A reconstruction may have been missed, and no other thickness was tried.", "The values leave out spin–orbit coupling."], "caution": "Some of these results are doubtful; see the notes after them.", "structure": {"cell": {"a": 3.904, "c": 10.188}, "sites": [["Tl", "1a", 0, 0, 0], ["Cu", "4i", 0, 0.5, 0.3397], ["Se", "1b", 0, 0, 0.5], ["Se", "2h", 0.5, 0.5, 0.2002]], "relaxed_in": "r²SCAN", "starting_structure": "a calculated one from the Materials Project", "slab": {"atoms": 32, "thickness_A": 20.4, "surface_cell": {"a": 5.52, "b": 5.52, "gamma": 90.0}}}, "values": {"surface_energy_J_per_m2": 0.2, "work_function_eV": 3.57, "tensile_surface_stress_averaged_over_directions_N_per_m": 0.0, "outer_atoms_move_out_from_slab_middle_A": {"Tl": -0.5}}, "ground_state": {"method": "r²SCAN", "program": "dft", "energy_above_hull_meV_per_atom": 18, "magnetic_order": "none"}, "notes_on_the_results": {"notes": ["The atoms of so soft a crystal can stay where the learned potential left them, with forces under the limit, so the outer atoms' moves are unsure."]}, "run_times": {"this_property": ["The learned potential PET-OMat, first guess at the structure, which DFT may not use (8 atoms): 11 s on 4 vCPUs (AMD EPYC).", "The learned potential PET-OMat, screening and relaxations of candidate slabs, 3 runs (at most 112 atoms): from 66 s (1 face) to 7.2 min (13 faces) on 16 vCPUs (AMD EPYC), summing to 9.9 min.", "r²SCAN relaxation in a fixed cell, 3 runs (cell with vacuum): from 16 s (32 atoms, 49 k-points, 3 steps) to 51 s (24 atoms, 40 k-points, 5 steps) on 16 vCPUs (AMD EPYC), summing to 97 s.", "r²SCAN single point, 4 runs: from 13 s (16 atoms, 700 k-points) to 63 s (24 atoms, 84 k-points, cell with vacuum) on 16 vCPUs (AMD EPYC), summing to 3.1 min.", "r²SCAN single point, 2 runs (8 atoms): 40 s (1,428 k-points) and 62 s (1,470 k-points) on 4 vCPUs (AMD EPYC).", "Together these used 4.0 vCPU-hours.", "These runs were for 3 cuts of its faces together."]}}